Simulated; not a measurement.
{"formula": "Mg5Pt6Cu", "space_group": "Immm", "property": "orbital make-up of the electronic states", "method": {"name": "r²SCAN, with Löwdin's projections of the states", "program": "our DFT code", "known_error": "In our tests on 61 crystals, our DFT code and VASP agreed within 0.05 eV on a centre and 1 point on a share nine times in ten, but another choice of orbitals often changes a share by 10 to 60% of itself, and typically moves a centre by 0.1 eV, or by 0.3 for an early metal's d and 0.7 for a metal's p."}, "notes": ["Our DFT code projects the states on free atoms' orbitals, made orthogonal by Löwdin's method, and our own script averages over energy, so counts and shares are approximate.", "A shell's centre is the mean energy of the middle 80% of its filled states, over all its element's atoms, and its marks are the means around their 10% and 90% points. Its count includes its share of the bonds, so a formally empty shell has one too.", "Energies are from the Fermi level, and states are counted down to −12 eV. A shell may have gaps between its marks, so its centre is a mean and needn't be a level. Weight in a distant band can pull a mark far out, and the centre too.", "Densities of states are of both spins, and are converged to about 5%, except beside narrow peaks and in dips. Those at the Fermi level are averaged over about 0.1 eV, so beside a steep edge they take in its tail.", "These states are calculated without spin–orbit coupling, which would split Pt 5d."], "caution": "Some of these results are doubtful; see the notes after them.", "structure": {"cell": {"a": 4.123, "b": 7.08, "c": 12.387}, "sites": [["Mg", "2a", 0, 0, 0], ["Mg", "4i", 0, 0, 0.3375], ["Mg", "4j", 0.5, 0, 0.1668], ["Pt", "4h", 0, 0.2476, 0.5], ["Pt", "8l", 0, 0.2517, 0.1652], ["Cu", "2d", 0.5, 0, 0.5]], "relaxed_in": "r²SCAN", "starting_structure": "a calculated one from the Alexandria database"}, "values": {"filled_shells": {"Pt 5d": {"electrons_per_atom": 9.4, "centre_eV": -3.17, "lower_mark_eV": -4.9, "upper_mark_eV": -1.5}, "Cu 3d": {"electrons_per_atom": 9.8, "centre_eV": -2.35, "lower_mark_eV": -4.1, "upper_mark_eV": -1.2}}, "states_at_the_fermi_level_per_eV_per_atom": 0.27, "mean_states_per_eV_per_atom_in_ranges_from_the_fermi_level": {"−1.5 to 0 eV": 0.57, "−0.3 to 0 eV": 0.26, "0 to 0.3 eV": 0.24, "0 to 1.5 eV": 0.24}, "shares_at_the_fermi_level_percent": {"Pt 5d": 40, "Cu 3d": 5, "the rest": 55}, "states_at_the_fermi_level_per_eV_per_atom_of_its_element": {"Pt 5d": 0.21, "Cu 3d": 0.17}}, "ground_state": {"method": "r²SCAN", "program": "our DFT code", "energy_above_hull_meV_per_atom": 6, "magnetic_order": "none"}, "notes_on_the_results": {"notes": ["Within 1.5 eV of the Fermi level the density of states, per eV and atom and averaged over about 0.1 eV, is highest (1.12) at −1.25 eV. Within 1.5 eV of the Fermi level it is lowest (0.19) at +0.70 eV.", "The rest of the states lies in shells that aren't named, such as most elements' outer s, or in no orbital, as between the atoms. At the Fermi level it is so large that the named shells are a poor description. Most metals' empty p shells aren't projected on, so their neighbours' counts and shares take in part of that weight."]}, "run_times": {"this_property": ["Our DFT code, r²SCAN single point with density of states (12 atoms, 9×9×9 k-mesh, 17×17×17 k-mesh for the density of states): 63 s on 16 vCPUs (AMD EPYC)."]}}